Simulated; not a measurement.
{"formula": "La6ScZn2", "space_group": "C2/m", "property": "Bader charges", "method": {"name": "r²SCAN, with Bader's analysis of the density", "program": "our DFT code", "known_error": "In our tests on over 100 crystals, our DFT code's and VASP's mean charges of an element differed by 0.01 e in the median, and by about 0.3 e at most, in perchlorates, where our DFT code's match a calculation with all the electrons."}, "notes": ["Sites are numbered by element in the order of the structure's list, and are given only where an element's atoms differ by 0.05 e or more.", "A Bader charge is not an oxidation state: in a salt it's usually smaller, and in an alloy it also counts how the atoms share the space.", "Our own script averages the atoms' charges, and gives any maximum of the density on a bond between two like atoms of a non-metal or metalloid to those atoms.", "Electrons between the atoms, as in an electride, count as an atom's unless the density has a maximum there."], "caution": "The crystal's structure or ground state is in some doubt; see the notes after the results.", "values": {"mean_charges_e": {"La": 0.32, "Sc": 1.07, "Zn": -1.49}, "charges_of_unlike_sites_e": {"La1": 0.32, "La2": 0.23, "La3": 0.4}, "mean_basin_volumes_Å3": {"La": 33.1, "Sc": 17.9, "Zn": 29.8}}, "structure": {"cell": {"a": 12.996, "b": 3.721, "c": 12.044, "beta": 108.52}, "sites": [["La", "4i", 0.0379, 0, 0.3221], ["La", "4i", 0.3079, 0, 0.3976], ["La", "4i", 0.3174, 0, 0.1227], ["Sc", "2a", 0, 0, 0], ["Zn", "4i", 0.3646, 0, 0.8328]], "relaxed_in": "r²SCAN", "starting_structure": "a calculated one from the Alexandria database"}, "ground_state": {"method": "r²SCAN", "program": "our DFT code", "energy_above_hull_meV_per_atom": 38, "magnetic_order": "ferrimagnetic", "kind_of_order_is_decided_in_this_method": false}, "notes_on_the_results": {"notes": ["The remaining notes are on the crystal's structure and ground state.", "The magnetic order is undecided, since a rougher run with opposed spins, which are slight within the atomic spheres, ended near or below parallel spins and wasn't followed up. DFT often gives a metal weak moments that the real one lacks, so this one's may not be real."]}, "run_times": {"this_property": ["Our DFT code, r²SCAN single point with Bader charges, 2 runs (9 atoms, 400 k-points, spin-polarised): 85 s to 1.7 min each on 16 vCPUs (AMD EPYC)."]}}